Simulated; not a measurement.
{"material": "amorphous SiO₂/largely crystalline HfO₂ with an oxide layer of 50% Nb and 50% W", "family": "dipole layers between amorphous silica and largely crystalline hafnia", "design": {"dopant": "W", "codopant": "Nb", "share": 50}, "added_cations_1e14_per_cm2": {"Nb": 3.63, "W": 3.63}, "method": "Learned potentials made this structure. NEP89 quenched the two films, and PET-MAD relaxed them, and then, with every mass set to 25 u, melted the middle of the stack at 5000 K, held it at 3200 K for 4.5 ps, cooled it to 1400 K in 9 ps and then to 100 K, and relaxed it. r²SCAN at 500 eV (PAW, Γ point, dipole correction) then relaxed it for up to 12 steps, towards 0.12 eV/Å. Atoms tagged 0 stayed where the potentials put them, and those tagged 2 moved as one body. The undoped stacks' and crystalline oxides' values were calculated beforehand in the DFT code, with the same PAW files. A threshold shift is the vacuum step of a blank, which is the same stack with a layer of HfO₂, less this stack's.", "check_against_measurements": "This method missed its check: for six elements, differences between mean shifts were 0.32 V off, where 0.25 was allowed and predicting no change gives 0.44. That supports a large change's direction, and not its size. The other quantities are unchecked. No measured shift was compared for Nb. No measured shift was compared for W.", "limits": "There is no silicon channel, gate metal or fixed charge, and the layer was put at the interface by hand. The potentials have no explicit long-range electrostatics. PET-MAD's energies favour large dipoles more than r²SCAN's do, so it probably exaggerates differences between layers. The slab's free faces can set its gap. The melt's height is fixed by an assumed volume for each oxide, which the added thickness mostly repeats.", "note": "This is one small glass. Its step scatters from glass to glass by 0.6 to 1.2 V, depending on the layer, so only the mean of many is a prediction. A state's shares are as the DFT code divides it among the atoms, and another division would give other shares.", "zero_of_the_shifts": "The blank only adds HfO₂ to HfO₂, which should shift nothing, yet its vacuum step lies 0.26 ± 0.05 V from that of the stack with no layer, for an unknown cause. So the zero of these shifts is unsure by about that much, and those from the blank were mostly more negative than the measured ones. This layer's mean shift is negative from the blank and positive from the stack with no layer, so the calculation doesn't show which way it moves a threshold.", "threshold_shift_of_all_cells_V": {"mean": -0.251, "standard_error": 0.067, "cells": 125, "mean_from_the_stack_with_no_layer": 0.015}, "r2SCAN": {"vacuum_step_hafnia_less_silica_eV": -1.536, "slab_gap_eV": 2.501, "highest_filled_state_shares": {"Si": 0.0, "O": 0.95, "Hf": 0.05, "W": 0.0, "Nb": 0.0}, "lowest_empty_state_shares": {"Si": 0.01, "O": 0.36, "Hf": 0.01, "W": 0.49, "Nb": 0.13}, "threshold_shift_V": -0.158, "largest_force_left_eV_per_angstrom": 0.101, "dopants": {"Nb": {"effective_coordination_number": 4.85, "oxygen_bond_angstrom": 1.94, "share_of_its_oxygens_on_Si": 0.1, "share_of_its_oxygens_on_Hf": 0.7}, "W": {"effective_coordination_number": 4.45, "oxygen_bond_angstrom": 1.83, "share_of_its_oxygens_on_Si": 0.17, "share_of_its_oxygens_on_Hf": 0.33}}, "Si_O_Si_bridges": 46, "oxygens_on_one_Si": 5, "O_O_bonds": 0}, "structure_from_the_learned_potentials": {"cell_angstrom": [10.5, 10.5, 30.0], "elements": "Si O O O O O Si O O O O O Si Si O Si O O O Si O O O Si O Si Si Si O O Si Si O Si Si Si O O O Si Si O Si O O Si O O O O O Si O Si O O O O Si O Si O Si O O O O O O O O O O O O O O O Hf Hf O O O O O Hf Hf Hf Hf O O O O O O O Hf O Hf Hf O Hf O Hf Hf O O O O O Hf O O O O O O Hf O O O Hf O O Hf Hf O Hf O O Hf O Hf Hf O Hf O O O O O O Hf Hf O O O W O O Nb O O O O O O Nb Nb Nb O O W O O W O O O O O O O W", "tags": "110111110011111110000100100001110110001000001000001010101010001011100111111222121221212111212211212222212221112112122112121111122212212211122211111111111111111111111111111111", "positions_angstrom": [[9.917, 2.042, 11.705], [1.671, 5.403, 12.955], [5.498, 1.942, 7.657], [5.489, 8.294, 11.815], [8.36, 1.905, 12.149], [3.683, 7.982, 9.763], [2.615, 6.85, 9.309], [2.575, 8.993, 17.272], [8.62, 5.064, 6.557], [3.021, 6.167, 7.863], [4.333, 1.479, 12.418], [7.93, 4.056, 10.968], [5.006, 8.702, 10.332], [7.124, 2.851, 11.681], [4.306, 6.212, 12.722], [8.717, 6.816, 13.059], [6.27, 5.976, 10.961], [2.45, 4.68, 5.654], [6.457, 4.384, 7.886], [3.416, 8.642, 6.118], [3.221, 0.674, 7.297], [8.264, 5.861, 9.076], [1.993, 8.897, 6.914], [6.089, 3.212, 6.835], [9.482, 8.304, 13.28], [8.752, 9.887, 7.179], [2.376, 6.126, 6.349], [6.188, 8.374, 7.669], [5.011, 3.895, 5.831], [3.728, 1.868, 9.777], [3.042, 5.372, 12.079], [4.763, 1.278, 10.875], [9.232, 0.253, 5.88], [7.818, 5.625, 10.589], [0.36, 4.553, 13.416], [0.744, 7.982, 7.441], [3.233, 3.182, 7.65], [9.786, 8.64, 7.352], [1.16, 7.546, 8.982], [7.53, 5.58, 7.673], [8.826, 3.444, 6.458], [0.48, 1.343, 7.497], [0.002, 1.269, 5.938], [3.533, 9.895, 5.088], [2.63, 5.809, 10.559], [3.462, 3.5, 6.05], [7.404, 2.807, 5.987], [4.726, 8.61, 7.052], [8.807, 0.345, 8.499], [3.287, 2.171, 5.144], [7.073, 6.833, 13.318], [3.953, 1.818, 8.199], [0.859, 10.037, 14.969], [2.821, 0.724, 5.691], [3.613, 3.861, 12.102], [9.991, 2.781, 5.531], [6.204, 2.002, 10.655], [9.069, 2.975, 8.0], [5.768, 6.78, 12.294], [6.768, 6.92, 7.251], [9.789, 1.638, 8.558], [0.836, 6.633, 6.511], [4.54, 2.963, 13.09], [7.237, 9.408, 7.005], [4.78, 10.261, 10.443], [10.2, 1.873, 10.116], [0.065, 3.408, 12.264], [3.229, 7.18, 5.437], [1.272, 0.677, 5.177], [8.802, 6.581, 11.447], [6.411, 10.093, 15.696], [6.202, 8.472, 9.27], [1.035, 8.985, 20.933], [6.48, 3.777, 19.172], [8.953, 1.878, 21.315], [10.051, 5.356, 24.863], [1.994, 5.362, 24.902], [7.562, 3.614, 23.094], [2.52, 8.904, 19.463], [0.846, 0.106, 24.483], [5.119, 8.694, 17.345], [10.088, 3.606, 22.906], [1.995, 8.856, 24.902], [0.945, 10.311, 18.765], [4.795, 5.368, 24.844], [10.422, 0.216, 20.796], [3.426, 8.861, 23.368], [10.359, 3.537, 20.733], [4.858, 3.579, 20.648], [3.673, 8.936, 21.253], [4.797, 1.867, 24.846], [6.564, 7.106, 19.492], [10.088, 7.108, 22.906], [4.837, 7.113, 22.886], [3.183, 6.198, 17.322], [6.187, 1.911, 20.94], [8.679, 5.364, 23.39], [6.079, 5.376, 21.111], [8.678, 1.864, 23.39], [0.846, 7.109, 24.485], [7.564, 7.116, 23.095], [6.087, 0.116, 24.478], [4.796, 8.865, 24.842], [0.001, 7.129, 20.786], [0.847, 3.608, 24.485], [2.308, 0.108, 23.084], [4.836, 3.611, 22.889], [2.386, 4.089, 16.352], [0.951, 3.996, 18.459], [3.588, 5.246, 21.134], [6.088, 3.615, 24.477], [6.425, 10.468, 19.325], [6.165, 8.823, 21.143], [7.236, 5.366, 24.907], [3.749, 1.892, 21.234], [2.31, 3.611, 23.087], [10.051, 8.864, 24.862], [5.422, 0.212, 17.541], [8.986, 5.408, 21.263], [1.998, 1.857, 24.902], [1.047, 1.737, 16.751], [6.088, 7.116, 24.474], [2.54, 7.605, 14.989], [0.923, 1.901, 20.646], [7.716, 8.843, 19.691], [7.663, 5.397, 19.759], [0.534, 3.728, 14.775], [3.427, 1.86, 23.37], [7.238, 1.867, 24.912], [7.56, 0.117, 23.096], [7.674, 1.768, 19.665], [7.236, 8.867, 24.908], [3.426, 5.363, 23.37], [4.93, 0.194, 20.828], [2.307, 7.111, 23.083], [8.678, 8.866, 23.388], [8.989, 8.716, 21.267], [3.927, 10.432, 19.09], [5.737, 4.193, 16.368], [4.835, 0.114, 22.889], [10.056, 1.858, 24.858], [10.086, 0.104, 22.903], [2.509, 5.428, 19.318], [7.39, 3.648, 17.265], [7.908, 5.564, 17.669], [6.928, 1.722, 17.645], [10.494, 8.471, 16.947], [0.494, 10.27, 16.977], [0.988, 5.244, 20.766], [4.128, 1.582, 16.913], [5.167, 7.155, 20.853], [0.032, 0.673, 12.447], [3.874, 7.189, 19.503], [9.401, 0.318, 16.884], [4.119, 3.041, 14.616], [7.742, 8.522, 17.629], [10.465, 5.612, 16.676], [6.67, 8.328, 16.045], [4.059, 3.375, 16.557], [9.321, 6.93, 17.108], [8.891, 0.107, 19.499], [9.61, 5.6, 13.651], [3.535, 7.646, 16.379], [9.175, 7.11, 19.227], [5.193, 7.275, 15.415], [0.337, 9.584, 13.315], [1.665, 8.933, 12.508], [6.143, 3.34, 12.888], [3.836, 3.886, 18.802], [8.87, 3.502, 19.317], [8.315, 7.314, 15.512], [9.263, 3.212, 16.613], [1.383, 7.181, 19.218], [0.565, 3.513, 16.7]]}, "structure_after_r2SCAN": {"cell_angstrom": [10.5, 10.5, 30.0], "elements": "Si O O O O O Si O O O O O Si Si O Si O O O Si O O O Si O Si Si Si O O Si Si O Si Si Si O O O Si Si O Si O O Si O O O O O Si O Si O O O O Si O Si O Si O O O O O O O O O O O O O O O Hf Hf O O O O O Hf Hf Hf Hf O O O O O O O Hf O Hf Hf O Hf O Hf Hf O O O O O Hf O O O O O O Hf O O O Hf O O Hf Hf O Hf O O Hf O Hf Hf O Hf O O O O O O Hf Hf O O O W O O Nb O O O O O O Nb Nb Nb O O W O O W O O O O O O O W", "tags": "110111110011111110000100100001110110001000001000001010101010001011100111111222121221212111212211212222212221112112122112121111122212212211122211111111111111111111111111111111", "positions_angstrom": [[9.958, 1.857, 11.674], [1.685, 5.212, 12.944], [5.498, 1.942, 7.657], [5.459, 8.277, 11.788], [8.405, 1.787, 12.122], [3.685, 7.83, 9.79], [2.569, 6.773, 9.316], [2.566, 8.549, 17.08], [8.62, 5.064, 6.557], [3.021, 6.167, 7.863], [4.32, 1.345, 12.347], [7.855, 3.924, 10.875], [4.962, 8.637, 10.3], [7.146, 2.685, 11.619], [4.213, 6.199, 12.646], [8.675, 6.619, 13.334], [6.218, 5.892, 11.01], [2.45, 4.68, 5.654], [6.457, 4.384, 7.886], [3.416, 8.642, 6.118], [3.221, 0.674, 7.297], [8.205, 5.853, 9.13], [1.993, 8.897, 6.914], [6.089, 3.212, 6.835], [9.551, 8.124, 13.252], [8.752, 9.887, 7.179], [2.376, 6.126, 6.349], [6.188, 8.374, 7.669], [5.011, 3.895, 5.831], [3.767, 1.896, 9.774], [3.02, 5.262, 12.025], [4.759, 1.157, 10.813], [9.232, 0.253, 5.88], [7.771, 5.528, 10.646], [0.396, 4.321, 13.352], [0.744, 7.982, 7.441], [3.233, 3.182, 7.65], [9.786, 8.64, 7.352], [1.144, 7.524, 8.981], [7.53, 5.58, 7.673], [8.826, 3.444, 6.458], [0.48, 1.343, 7.497], [0.002, 1.269, 5.938], [3.533, 9.895, 5.088], [2.538, 5.686, 10.523], [3.462, 3.5, 6.05], [7.404, 2.807, 5.987], [4.726, 8.61, 7.052], [8.807, 0.345, 8.499], [3.287, 2.171, 5.144], [6.919, 6.882, 13.407], [3.953, 1.818, 8.199], [1.044, 9.702, 14.792], [2.821, 0.724, 5.691], [3.686, 3.789, 12.033], [9.991, 2.781, 5.531], [6.259, 1.754, 10.632], [9.069, 2.975, 8.0], [5.688, 6.757, 12.276], [6.768, 6.92, 7.251], [9.789, 1.638, 8.558], [0.836, 6.633, 6.511], [4.554, 2.824, 13.002], [7.237, 9.408, 7.005], [4.589, 10.17, 10.32], [10.247, 1.786, 10.091], [0.157, 3.2, 12.189], [3.229, 7.18, 5.437], [1.272, 0.677, 5.177], [8.663, 6.388, 11.668], [6.423, 9.548, 15.328], [6.191, 8.46, 9.27], [1.08, 8.534, 20.708], [6.514, 3.307, 18.915], [9.011, 1.415, 21.026], [10.122, 4.892, 24.592], [2.064, 4.898, 24.631], [7.633, 3.15, 22.823], [2.559, 8.461, 19.228], [0.916, -0.357, 24.212], [5.093, 8.276, 16.97], [10.159, 3.142, 22.634], [2.066, 8.392, 24.631], [0.967, 9.858, 18.552], [4.866, 4.904, 24.573], [10.464, -0.237, 20.537], [3.497, 8.397, 23.096], [10.42, 3.081, 20.422], [4.936, 3.11, 20.402], [3.741, 8.456, 20.983], [4.868, 1.404, 24.574], [6.603, 6.621, 19.207], [10.158, 6.644, 22.635], [4.907, 6.649, 22.614], [3.032, 5.754, 17.083], [6.254, 1.423, 20.651], [8.75, 4.9, 23.119], [6.152, 4.912, 20.858], [8.749, 1.4, 23.118], [0.917, 6.645, 24.213], [7.635, 6.652, 22.823], [6.158, -0.348, 24.206], [4.866, 8.401, 24.57], [0.041, 6.682, 20.54], [0.918, 3.144, 24.213], [2.378, -0.356, 22.813], [4.906, 3.147, 22.618], [2.409, 3.601, 16.266], [0.948, 3.515, 18.333], [3.674, 4.829, 20.867], [6.159, 3.151, 24.206], [6.478, 9.98, 19.011], [6.229, 8.349, 20.845], [7.306, 4.902, 24.636], [3.824, 1.433, 20.959], [2.381, 3.147, 22.816], [10.122, 8.4, 24.59], [5.489, -0.256, 17.226], [9.04, 4.951, 20.969], [2.068, 1.393, 24.631], [1.085, 1.266, 16.58], [6.159, 6.652, 24.203], [2.598, 7.287, 14.744], [0.975, 1.439, 20.395], [7.753, 8.355, 19.382], [7.697, 4.925, 19.488], [0.606, 3.396, 14.654], [3.498, 1.397, 23.099], [7.309, 1.403, 24.641], [7.631, -0.347, 22.824], [7.739, 1.273, 19.381], [7.306, 8.403, 24.637], [3.497, 4.899, 23.098], [4.996, -0.279, 20.544], [2.378, 6.647, 22.811], [8.749, 8.403, 23.117], [9.011, 8.228, 20.982], [3.988, 9.964, 18.824], [5.786, 3.772, 16.215], [4.906, -0.35, 22.617], [10.126, 1.394, 24.587], [10.157, -0.36, 22.632], [2.523, 4.981, 19.092], [7.462, 3.176, 17.013], [7.97, 5.105, 17.388], [6.997, 1.245, 17.353], [10.524, 8.014, 16.696], [0.557, 9.835, 16.76], [1.047, 4.8, 20.563], [4.205, 1.138, 16.67], [5.203, 6.679, 20.572], [0.047, 0.451, 12.355], [3.932, 6.741, 19.203], [9.447, -0.172, 16.636], [4.098, 2.82, 14.511], [7.708, 7.943, 17.246], [10.524, 5.141, 16.551], [6.648, 7.78, 15.636], [4.119, 2.961, 16.46], [9.393, 6.483, 16.881], [8.934, -0.388, 19.228], [9.628, 5.291, 13.625], [3.521, 7.193, 16.177], [9.226, 6.68, 18.934], [5.166, 6.605, 15.32], [0.415, 9.33, 13.149], [1.668, 8.642, 12.25], [6.166, 3.159, 12.832], [3.893, 3.453, 18.566], [8.885, 3.022, 19.024], [8.47, 6.856, 15.117], [9.325, 2.727, 16.376], [1.425, 6.732, 19.007], [0.617, 3.056, 16.528]]}, "run_times": ["melt and quench of 2 cells with the learned potential PET-MAD, 64 runs (174 atoms): 2,181 to 5,642 s each on 4 vCPUs (AMD EPYC, Intel Xeon).", "r²SCAN relaxation, 128 runs (174 atoms): 111 to 949 s each on 16 vCPUs (AMD EPYC, Intel Xeon).", "HSE06 single point, 4 runs (174 atoms): 442 to 530 s each on 16 vCPUs (AMD EPYC)."]}